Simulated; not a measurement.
{"formula": "Ag2BeSiSe4", "space_group": "I-4", "property": "band gap", "method": {"name": "HSE06, without phonons or spin–orbit coupling, but for the values that name the coupling", "program": "dft", "known_error": "In our tests on 80 compounds of Cu or Ag, HSE06 missed the measured gap by 0.35 eV on average, and was usually too narrow."}, "values": {"band_gap_eV": 2.44, "gap_type": "direct", "valence_top_at": "Γ", "conduction_bottom_at": "Γ", "least_direct_gap_eV": 2.44, "band_gap_with_spin_orbit_eV": 2.4}, "structure": {"cell": {"a": 5.907, "c": 10.242}, "sites": [["Ag", "2a", 0, 0, 0], ["Ag", "2c", 0, 0.5, 0.25], ["Be", "2b", 0, 0, 0.5], ["Si", "2d", 0, 0.5, 0.75], ["Se", "8g", 0.1946, 0.2483, 0.6218]], "relaxed_in": "r²SCAN", "starting_structure": "a calculated one from the Alexandria database"}, "ground_state": {"method": "r²SCAN", "program": "dft", "energy_above_hull_meV_per_atom": 17, "band_gap_eV": 1.89, "magnetic_order": "none"}, "notes_on_the_results": {"notes": ["The gap with spin–orbit coupling is HSE06's, less the 0.04 eV that the coupling takes from the gap in r²SCAN on this structure."]}, "run_times": {"this_property": ["HSE06 single point with band energies (8 atoms, 4×4×4 k-mesh, bands at 2 k-points): 38 s on 16 vCPUs (AMD EPYC).", "r²SCAN+SOC single point with band energies (8 atoms, 4×4×4 k-mesh, with a search for the band edges): 82 s on 16 vCPUs (AMD EPYC).", "Together these used 32 vCPU-minutes.", "Of these, the runs added for a study of the band edges with spin–orbit coupling used 22 vCPU-minutes."]}}